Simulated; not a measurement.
{"formula": "Na2TeBr6", "space_group": "R-3", "property": "electric field gradients and quadrupole couplings", "method": {"name": "r²SCAN+rVV10", "program": "dft", "known_error": "In our tests on 74 crystals, 83 quadrupole couplings of various elements lay typically 10% from the measured ones, and within 25% four times in five, though small ones can be far off."}, "notes": ["The gradients are for atoms at rest. Vzz is the tensor's principal value of largest size. A coupling is the size of eQVzz/h, for the isotope's tabulated quadrupole moment Q (Stone, IAEA, INDC(NDS)-0833, 2021).", "Spin–orbit coupling is left out, which can move the gradients at and beside Te. In our tests it moved some heavy elements' by next to nothing, and Bi's in Bi₂Se₃ by over half.", "The remaining notes are on the crystal's structure and ground state.", "The gap of a halide in r²SCAN+rVV10 is typically 25 to 35% too narrow, by our tests.", "With spin–orbit coupling a gap in r²SCAN+rVV10 is usually too narrow, so it needn't be nearer the real one than the gap without."], "values": {"sites": {"Na": {"Vzz_1e21_V_per_m2": 0.16, "asymmetry": 0.0, "isotope": "23Na", "quadrupole_coupling_size_MHz": 0.403, "highest_NQR_line_MHz": 0.202}, "Te": {"Vzz_1e21_V_per_m2": 0.193, "asymmetry": 0.0}, "Br": {"Vzz_1e21_V_per_m2": 37.0, "asymmetry": 0.04, "Vzz_axis": "towards a neighbouring Te", "isotope": "79Br", "quadrupole_coupling_size_MHz": 276, "highest_NQR_line_MHz": 138}}}, "structure": {"cell": {"a": 7.161, "c": 18.58}, "sites": [["Na", "6c", 0, 0, 0.3254], ["Te", "3a", 0, 0, 0], ["Br", "18f", 0.0164, 0.3187, 0.0851]], "relaxed_in": "r²SCAN+rVV10", "starting_structure": "a calculated one, made by putting other elements into a structure from the Materials Project or the Crystallography Open Database and relaxing it with the learned potential PET-OMat"}, "ground_state": {"method": "r²SCAN+rVV10", "program": "dft", "energy_above_hull_meV_per_atom": 0, "magnetic_order": "none"}, "notes_on_the_results": {"notes": ["Among the atoms of Br, Vzz lies along 3 different directions.", "By Löwdin's projections, Br's p orbital along the axis of Vzz holds 1.57 electrons, and the two across it 1.93 each on average. These counts move charge from anions to cations, so they compare only between sites with like neighbours, and to about 0.03 electron. In our tests such counts followed large changes of a gradient, but not always those of about 10%."]}, "run_times": {"this_property": ["r²SCAN+rVV10 single point with electric field gradients (9 atoms, 162 k-points): 14 s on 4 vCPUs (AMD EPYC).", "r²SCAN+rVV10 single point (9 atoms, 162 k-points): 29 s on 4 vCPUs (Intel Xeon).", "Together these used 2.9 vCPU-minutes."]}}